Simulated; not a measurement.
{"formula": "Sr3CaFe4O12", "space_group": "P4/mmm", "property": "magnetocrystalline anisotropy and orbital moments", "method": {"name": "r²SCAN with spin–orbit coupling, by second variation with a local stand-in for r²SCAN's exchange–correlation kernel in the spins' response", "program": "dft", "known_error": "On 20 ferromagnetic metals in our tests, given their measured structures and orders, it had the measured easy direction for 15 and the anisotropy constant within a factor of two for 10, but another order can reverse its sign."}, "notes": ["The finest k-mesh has 1,960 points, with 129 empty bands and a smearing of 0.1 eV.", "An element's sites are numbered as they come in the structure.", "The remaining notes are on the crystal's structure and ground state.", "r²SCAN+U can choose the wrong magnetic order, or give one to a crystal that really has none."], "caution": "The crystal's structure or ground state is in some doubt; see the notes after the results.", "structure": {"cell": {"a": 5.417, "c": 7.673}, "sites": [["Sr", "1a", 0, 0, 0], ["Sr", "1b", 0, 0, 0.5], ["Sr", "1c", 0.5, 0.5, 0], ["Ca", "1d", 0.5, 0.5, 0.5], ["Fe", "4i", 0, 0.5, 0.2516], ["O", "2e", 0, 0.5, 0.5], ["O", "2f", 0, 0.5, 0], ["O", "8r", 0.252, 0.252, 0.2535]], "relaxed_in": "r²SCAN+U (U = 2.5 eV on Fe)", "starting_structure": "a calculated one from the Materials Project"}, "values": {"anisotropy_constant_MJ_per_m3": null}, "ground_state": {"method": "r²SCAN+U", "program": "dft", "energy_above_hull_meV_per_atom": 13, "magnetic_order": "ferromagnetic"}, "notes_on_the_results": {"notes": ["None of the figures below is given as a value, since it is an oxide or a halide that comes out as a metal, which is often false and then spoils the anisotropy.", "Spin–orbit coupling is added to the collinear state by second variation. In r²SCAN the spin moments within atomic spheres are Fe 3.19, O1 0.13, O2 0.14, O3 0.14 μB. This calculation leaves out the U, so its moments and gap differ from the ground state's. The net spin moment gives μ₀M = 0.81 T.", "The spins come out lying in the plane at right angles to c. Along c they cost 0.0038 meV per magnetic atom more, so K = −0.0108 MJ/m³, to within about 0.0078 from the k-points and their smearing.", "Orbital moments within atomic spheres, in second variation, with the spins along c and then along a, and positive where parallel to the atom's spin: Fe 0.011 and 0.011; O1 0.000 and 0.003; O2 0.000 and 0.003; O3 0.003 and 0.001 μB.", "The remaining notes are on the crystal's structure and ground state.", "The crystal comes out as a metal with its U, which suits insulators: a U favours moments, and an order of charges or orbitals that would open a gap can be missed."]}, "run_times": {"this_property": ["r²SCAN single point with force-theorem magnetic anisotropy, 2 runs (20 atoms, 245 k-points, spin-polarised): 57 s and 3.7 min (1,960-point k-mesh for the non-self-consistent bands) on 16 vCPUs (Intel Xeon).", "pymatgen, Ewald sums of magnetic dipoles: 1 s on 4 vCPUs (AMD EPYC).", "Together these used 75 vCPU-minutes."]}}